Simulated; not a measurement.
{"formula": "Ca3P2F", "space_group": "C2/c", "property": "band gap under pressure", "method": {"name": "r²SCAN, from cells of slightly less and more volume with the shape and atoms relaxed, at 0 K", "program": "dft", "known_error": "In our tests of r²SCAN on nine mostly stiff crystals without moments, the gap's dE/d ln V was on average 1.0 eV from the measured one and its dE/dP 7 meV per GPa, though a soft crystal's error per GPa can be many times that."}, "notes": ["The remaining notes are on the crystal's structure and ground state.", "The gap in r²SCAN is typically 20 to 30% too narrow, by our tests."], "caution": "Some of these results are doubtful; see the notes after them.", "structure": {"cell": {"a": 5.886, "b": 13.598, "c": 13.561, "beta": 100.15}, "sites": [["Ca", "4e", 0, 0.0003, 0.25], ["Ca", "4e", 0, 0.6169, 0.25], ["Ca", "8f", 0.1826, 0.3132, 0.3743], ["Ca", "8f", 0.2417, 0.0844, 0.0149], ["P", "8f", 0.1494, 0.1936, 0.8176], ["P", "8f", 0.2384, 0.107, 0.4253], ["F", "8f", 0.2079, 0.4973, 0.3371]], "relaxed_in": "r²SCAN", "starting_structure": "a calculated one from the Alexandria database"}, "values": {"gap_slope_with_pressure_meV_per_GPa": -27.1, "gap_slope_with_log_volume_eV": 1.22, "least_direct_gap_slope_with_log_volume_eV": 0.91, "hydrostatic_bulk_modulus_GPa": 45.2}, "ground_state": {"method": "r²SCAN", "program": "dft", "energy_above_hull_meV_per_atom": 73, "band_gap_eV": 1.48, "magnetic_order": "none"}, "notes_on_the_results": {"notes": ["With 2% less and more volume (steps of 0.02 in ln V), and the shape and atoms relaxed, the pressure changes by +0.97 and −0.84 GPa, which is a bulk modulus of 45.2 GPa. Each 1% of volume changes a by 0.33%, b by 0.41% and c by 0.25%, and the angles too.", "The r²SCAN gap changes by −25 meV when squeezed and by +24 meV when stretched, so dE/d ln V is 1.22 eV and dE/dP is −27.1 meV per GPa.", "The least direct gap changes by −18 meV when squeezed and by +19 meV when stretched, so its dE/d ln V is 0.91 eV and its dE/dP is −20.2 meV per GPa.", "A slope of under 1 eV in the volume is within the method's error, so even its sign is unsure."]}, "run_times": {"this_property": ["r²SCAN relaxation in a fixed cell, 9 runs (24 atoms, 80 k-points): from 22 s (1 step) to 79 s (5 steps) on 16 vCPUs (Intel Xeon), summing to 6.3 min.", "r²SCAN single point with band energies, 3 runs (24 atoms, 24 k-points, bands at 44 k-points): 12 to 23 s each on 16 vCPUs (Intel Xeon), summing to 49 s.", "Together these used 1.9 vCPU-hours."]}}